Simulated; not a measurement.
{"formula": "Ba2OSe", "space_group": "Pnma", "property": "spin–orbit splittings at the band edges", "method": {"name": "r²SCAN with spin–orbit coupling", "program": "dft", "known_error": "In our tests on 11 semiconductors with no atom heavier than tellurium, r²SCAN's split-off energies were typically 5% under the measured ones (in Carrier and Wei, arXiv:cond-mat/0403409), while its gaps are usually too narrow, and its spin splittings have had only one test against measurement (Sakano et al., arXiv:1205.3005)."}, "notes": ["The bands, and so the gap, were made self-consistent with spin–orbit coupling, with no atom moved.", "The crystal has an inversion, which with time reversal keeps every level twofold, so no band's spins are split.", "Coordinates of k are in the reciprocal axes of the conventional cell.", "The remaining notes are on the crystal's structure and ground state.", "The gap in r²SCAN+rVV10 is typically 20 to 30% too narrow, by our tests."], "caution": "The crystal's structure or ground state is in some doubt; see the notes after the results.", "values": {"r²SCAN_gap_without_the_coupling_eV": 2.4, "r²SCAN_gap_with_the_coupling_eV": 2.38, "valence_top_at": "near k = (0, 0.04, 0)", "conduction_bottom_at": "Γ", "valence_spin_splitting_meV": 0, "valence_spin_splitting_coefficient_α_eV_Å": 0, "conduction_spin_splitting_meV": 0, "conduction_spin_splitting_coefficient_α_eV_Å": 0}, "structure": {"cell": {"a": 6.814, "b": 4.415, "c": 16.91}, "sites": [["Ba", "4c", 0.1522, 0.25, 0.1927], ["Ba", "4c", 0.2626, 0.25, 0.9195], ["O", "4c", 0.2923, 0.25, 0.3306], ["Se", "4c", 0.2459, 0.25, 0.5691]], "relaxed_in": "r²SCAN+rVV10", "starting_structure": "a calculated one from the Open Quantum Materials Database"}, "ground_state": {"method": "r²SCAN+rVV10", "program": "dft", "energy_above_hull_meV_per_atom": 143, "magnetic_order": "none"}, "notes_on_the_results": {"notes": ["Without the coupling, neither edge is a threefold level that lies clear of the other bands, so no split-off energy is given.", "The remaining notes are on the crystal's structure and ground state.", "Another structure of this formula, one built by analogy with a form of Ba₂OTe, in space group P4/nmm, lies 114 meV per atom below the crystal."]}, "run_times": {"this_property": ["r²SCAN single point, 2 runs (16 atoms): 22 s (84 k-points) and 33 s (24 k-points) on 4 vCPUs (Intel Xeon).", "r²SCAN single point with band energies (16 atoms, 24 k-points, bands at 42 k-points): 14 s on 16 vCPUs (Intel Xeon).", "r²SCAN single point with band energies, 2 runs (16 atoms, 24 k-points): 18 s (bands at 6 k-points) and 53 s (bands at 15 k-points) on 4 vCPUs (Intel Xeon).", "r²SCAN+SOC single point with band energies (16 atoms, 24 k-points, with a search for the band edges over many further k-points): 35 s on 16 vCPUs (Intel Xeon).", "Together these used 21 vCPU-minutes."]}}